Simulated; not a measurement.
{"formula": "Ge4Se3S", "space_group": "P-1", "property": "a dopant's or impurity's charge states, levels and formation energy", "of": {"defect": "Ag on Ge's site", "site": ["Ge", "2i", 0.2437, 0.8702, 0.3798]}, "series": ["Guests on Ge's site in Ge4Se3S (P-1)", "Ag on Ge's site in different crystals"], "results": {"r²SCAN+rVV10": {"method": {"name": "r²SCAN+rVV10 supercell at one k-point, searched from several starting structures in PBEsol, corrected for its size, and set against HSE06's band edges, with the energies of the states that are stable or nearly so from a larger supercell of 144 atoms at four k-points", "program": "VASP 6.6.1 for the supercells and the alignment of the band edges, and our DFT code for the host's permittivities, gap in HSE06 and competing phases, with our own scripts for the search, the relaxations and the size correction", "known_error": "As it's run here, against 33 measured levels of 4d and 5d metals on a site (21 in Si or Ge), this method was 0.18 eV off on average, or 14% of the gap (35% at worst), and mostly too high, where guessing mid-gap is 26% off. Any that it didn't find in the gap (5) count as at its edge. That passed our mark. As it's run here, 23 levels of single acceptors were 0.20 eV from measured ones on average, or 48% of their mean depth, and mostly too deep. It gave no value for 1 more, which may be the harder ones. The tests of the method as it's run here weren't blind: the calculation, and our rules for which values count, were refined after results on those cases had been seen, though nothing was fitted to them. With earlier builds and no larger supercell, a blind test missed our pass mark on 15 acceptors, whose depths were 0.20 eV from measured ones on average (75% of the mean depth), and mostly too large. Formation energies were checked only for 8 interstitial 3d metals in Si, and were 0.43 eV (16%) from measured ones on average, and mostly too low.", "formation_energies": "They are VASP's, all shifted by under 0.01 eV, which is our DFT code's difference from it on single points at a charge of −1, each with its own elements. That is because VASP's PAW files here are lighter."}, "values": {"host_band_gap_in_HSE06_eV": 1.46, "stable_charges": [0, -1, -3], "further_charges_may_be_stable": true, "transition_levels": [{"charges": "0/-1", "above_valence_band_eV": null, "below_conduction_band_eV": null}, {"charges": "-1/-3", "above_valence_band_eV": 1.39, "below_conduction_band_eV": 0.07}], "formation_energy_with_fermi_level_at_valence_band_top_eV": {"0": null, "-1": 1.0, "-2": 2.7, "-3": 3.77}, "formation_energy_with_fermi_level_in_mid_gap_eV": 0.27, "growth_for_these_energies": {"favours_the_defect": "most", "chemical_potentials_from_elements_at_0_K_eV": {"Ag": 0.0, "Ge": 0.0}, "in_equilibrium_with": ["the phases into which the crystal would decompose, in its place", "elemental Ag", "elemental Ge"]}}, "bader_charges": {"method": "Bader's partition of r²SCAN+rVV10's density in our DFT code, on VASP's structures and spins, in units of e. They are usually much smaller than formal charges.", "by_the_cell's_charge": {"−1": {"guest": 0.36, "atom_that_it_replaces": 0.75, "nearest_neighbours": [{"element": "Se", "count": 2, "mean_charge": -0.69, "in_the_perfect_crystal": -0.68}, {"element": "S", "count": 1, "mean_charge": -0.86, "in_the_perfect_crystal": -0.86}]}, "−3": {"guest": 0.08, "atom_that_it_replaces": 0.75, "nearest_neighbours": [{"element": "Ge", "count": 2, "mean_charge": 0.53, "in_the_perfect_crystal": 0.74}, {"element": "Se", "count": 1, "mean_charge": -0.73, "in_the_perfect_crystal": -0.68}, {"element": "S", "count": 2, "mean_charge": -0.89, "in_the_perfect_crystal": -0.86}]}}}, "second_code": {"method": "Our DFT code repeated the stable states in r²SCAN+rVV10 as single points on VASP's structures and spins, with its own PAW files and its own energies of the elements. It then searched each for a lower electronic state, with the spin free and the atoms held. The structures, the band edges, any change in a larger supercell and any hydrogen-like estimate are taken from the first calculation, so those aren't checked.", "levels_above_valence_band": {"(−1/−3)": {"VASP_eV": 1.39, "dft_eV": 1.42, "difference_as_percent_of_the_gap": 2.4}}, "formation_energy_from_the_elements_in_mid_gap": {"VASP_eV": 0.27, "dft_eV": 0.27, "difference_as_percent": 1.1}, "search_by_charge": {"−1": "It found no state more than 0.05 eV lower.", "−3": "It found no state more than 0.05 eV lower."}}}, "HSE06": {"method": {"name": "HSE06 supercell at one k-point, with the atoms relaxed from where r²SCAN+rVV10 left them after a search in PBEsol, and corrected for its size, with r²SCAN+rVV10's changes of energy in a larger supercell of 144 atoms at four k-points", "program": "Our DFT code, after the semilocal runs in VASP 6.6.1, with our own scripts for the search, the relaxations and the size correction", "known_error": "As it's run here, against 33 measured levels of 4d and 5d metals on a site (21 in Si or Ge), this method was 0.12 eV off on average, or 10% of the gap (32% at worst), and mostly too high, where guessing mid-gap is 26% off. Any that it didn't find in the gap (6) count as at its edge. That passed our mark. As it's run here, 22 levels of single acceptors were 0.12 eV from measured ones on average, or 29% of their mean depth. It gave no value for 2 more, which may be the harder ones. The tests of the method as it's run here weren't blind: the calculation, and our rules for which values count, were refined after results on those cases had been seen, though nothing was fitted to them."}, "values": {"host_band_gap_eV": 1.46, "stable_charges": [0, -1], "further_charges_may_be_stable": true, "transition_levels": [{"charges": "0/-1", "above_valence_band_eV": null, "below_conduction_band_eV": null}]}}, "DD-RSH-CAM": {"method": {"name": "DD-RSH-CAM supercell at one k-point, with the atoms relaxed from where r²SCAN+rVV10 left them after a search in PBEsol, and corrected for its size, with r²SCAN+rVV10's changes of energy in a larger supercell of 144 atoms at four k-points", "program": "Our DFT code, after the semilocal runs in VASP 6.6.1, with our own scripts for the search, the relaxations and the size correction", "known_error": "As it's run here, against 31 measured levels of 4d and 5d metals on a site (21 in Si or Ge), this method was 0.17 eV off on average, or 13% of the gap (32% at worst), and mostly too high, where guessing mid-gap is 25% off. Any that it didn't find in the gap (6) count as at its edge. That passed our mark. It gave no value for 2 more. As it's run here, 20 levels of single acceptors were 0.53 eV from measured ones on average, or 122% of their mean depth, and mostly too deep. We count that as a miss. It gave no value for 4 more, which may be the harder ones. The tests of the method as it's run here weren't blind: the calculation, and our rules for which values count, were refined after results on those cases had been seen, though nothing was fitted to them."}, "values": {"host_band_gap_eV": 1.41, "stable_charges": [0, -1], "further_charges_may_be_stable": true, "transition_levels": [{"charges": "0/-1", "above_valence_band_eV": null, "below_conduction_band_eV": null}]}}}, "agreement": "The functionals r²SCAN+rVV10, HSE06 and DD-RSH-CAM agree that this defect can turn negative (an acceptor level), but not on its charges: in r²SCAN+rVV10 it is stable at a charge of 0, −1 and −3; in HSE06 and DD-RSH-CAM at 0 and −1. A level counts here however deep it is, and needn't dope the crystal. Further charges may be stable in each. No level has a value in two of them. Levels that aren't settled in r²SCAN+rVV10, HSE06 and DD-RSH-CAM are left out of this comparison, and may differ more. These results aren't independent: the hybrids start from r²SCAN+rVV10's structures and spins, or from each other's, and try no other charge, and r²SCAN+rVV10 takes HSE06's band edges.", "formation_energy_from_the_elements_in_mid_gap": {"about": "The guest comes from its element at 0 K, and any atom that it replaces returns to its own, so no compound limits their chemical potentials. The Fermi level is in the middle of HSE06's gap, and each method has its own lowest charge there. The elements have r²SCAN's structures and magnetic orders in each method, but for weak moments and moves worth under 0.05 eV, and any change that r²SCAN found in a larger supercell is added in each. Unless it's noted otherwise, the r²SCAN and rev-vdW-DF2 values are VASP's, shifted by our DFT code's difference from it on single points in r²SCAN. The HSE06 value comes from the same code and supercells as its levels, with no dispersion forces. The rev-vdW-DF2 value comes from single points in VASP on r²SCAN's structures and spins, at each charge within 0.5 eV of the lowest in r²SCAN. HSE06's and rev-vdW-DF2's formation energies haven't been checked against measurements.", "r²SCAN+rVV10": {"program": "VASP, shifted towards our DFT code", "charge": -1, "energy_eV": 0.27}, "HSE06": {"no_value": "It isn't settled in this method."}, "rev-vdW-DF2": {"program": "VASP, shifted towards our DFT code", "charge": -1, "energy_eV": 0.61}, "agreement": {"on_the_sign": "they agree", "spread_eV": 0.34, "spread_as_percent_of_the_mean_size": 77}}, "explaining_quantities": {"about": "These are for the first supercell, and the charges that came out stable, except those whose energy is only an estimate. Each functional relaxes from the last one's structure, and stops once it's predicted to gain under 8 meV more (16 in r²SCAN, after its first step), so distances may be a few hundredths of an Å off its own minimum, or still the last one's. One k-point can split bonds that should be equal, by as much as 6% for a soft centre in a narrow gap, and so a splitting of that size doesn't show a real distortion. A guest's move off its site may be false too. Orbitals are Kohn–Sham ones at the supercell's one k-point, which misses the band edges, and count from that functional's own valence-band top with no correction for the cell's charge, so they aren't transition levels. The nearest atoms needn't all be bonded.", "host_band_edges_on_r²SCAN+rVV10's_structure_with_the_mean_potentials_aligned": {"r²SCAN+rVV10": {"valence_band_top_eV": 0.0, "conduction_band_bottom_eV": 1.1}, "HSE06": {"valence_band_top_eV": -0.16, "conduction_band_bottom_eV": 1.3}}, "host_static_permittivity_in_r²SCAN_principal_values": [17.0, 17.6, 21.9], "r²SCAN+rVV10": {"moments_and_shares": "within VASP's atomic spheres", "nearest_atoms_of_the_replaced_atom_Å": {"S": [2.44], "Se": [2.56, 2.58]}, "by_charge": {"-1": {"nearest_atoms_Å": {"S": [2.48], "Se": [2.61, 2.61]}, "guest_off_its_site_Å": 0.4, "largest_move_of_a_host_atom_Å": 0.32, "the_cell's_moment_μB": 0, "highest_filled_orbital": {"eV": -0.07, "percent_on_the_guest": 5}, "lowest_empty_orbital": {"eV": 1.27, "percent_on_the_guest": 1}}, "-3": {"nearest_atoms_Å": {"Ge": [2.58, 2.62], "S": [2.66, 2.92], "Se": [2.71]}, "guest_off_its_site_Å": 0.8, "largest_move_of_a_host_atom_Å": 0.61, "the_cell's_moment_μB": 0, "highest_filled_orbital": {"eV": 0.45, "percent_on_the_guest": 15}, "lowest_empty_orbital": {"eV": 1.31, "percent_on_the_guest": 1}}}}, "HSE06": {"moments_and_shares": "Hirshfeld's and Voronoi's, in our DFT code", "nearest_atoms_of_the_replaced_atom_Å": {"S": [2.43], "Se": [2.56, 2.56]}, "by_charge": {"-1": {"is_settled": false, "nearest_atoms_Å": {"S": [2.5], "Se": [2.61, 2.63]}, "guest_off_its_site_Å": 0.35, "largest_move_of_a_host_atom_Å": 0.32, "the_cell's_moment_μB": 0, "highest_filled_orbital": {"eV": -0.08, "percent_on_the_guest": 2}, "lowest_empty_orbital": {"eV": 1.65, "percent_on_the_guest": 1}}}}, "DD-RSH-CAM": {"moments_and_shares": "Hirshfeld's and Voronoi's, in our DFT code", "nearest_atoms_of_the_replaced_atom_Å": {"S": [2.44], "Se": [2.56, 2.57]}, "by_charge": {"-1": {"is_settled": false, "nearest_atoms_Å": {"S": [2.53], "Se": [2.64, 2.67]}, "guest_off_its_site_Å": 0.29, "largest_move_of_a_host_atom_Å": 0.32, "the_cell's_moment_μB": 0, "highest_filled_orbital": {"eV": -0.08, "percent_on_the_guest": 1}, "lowest_empty_orbital": {"eV": 1.6, "percent_on_the_guest": 1}}}}}, "structure": {"host": {"relaxed_in": "r²SCAN+rVV10", "relaxed_by": "our DFT code", "cell": {"a": 5.879, "b": 5.879, "c": 11.485, "alpha": 101.76, "beta": 102.22, "gamma": 100.71}, "sites": [["Ge", "2i", 0.1277, 0.246, 0.1248], ["Ge", "2i", 0.2418, 0.616, 0.6208], ["Ge", "2i", 0.2437, 0.8702, 0.3798], ["Ge", "2i", 0.3627, 0.2547, 0.8678], ["Se", "2i", 0.2075, 0.697, 0.1512], ["Se", "2i", 0.2975, 0.8064, 0.8498], ["Se", "2i", 0.3033, 0.2989, 0.3545], ["S", "2i", 0.1889, 0.2112, 0.6502]], "starting_structure": "an ordered model of a disordered alloy, made by putting other elements into a structure from the Materials Project or the Crystallography Open Database and relaxing it with the learned potential PET-OMat"}, "defect_in_r²SCAN+rVV10": {"supercell_vectors_Å": [[-11.759, 0.017, -0.021], [3.539, -2.952, -10.849], [-3.71, -11.548, 0.007]], "the_16_nearest_atoms_from_the_guest_by_charge_Å": {"-1": [["S", -2.42, -0.54, 0.07], ["Se", 0.29, 2.59, 0.1], ["Se", 0.86, -0.51, -2.41], ["Ge", -2.59, -0.2, -2.28], ["Se", 1.26, -3.24, -0.08], ["S", -1.1, 1.07, 3.19], ["Ge", -2.16, -2.87, 0.32], ["Ge", -0.14, -2.21, 2.87], ["Ge", -0.14, 2.76, -2.38], ["S", 3.7, -0.49, -0.1], ["Ge", 2.37, 0.77, 2.89], ["Ge", 2.75, 2.94, 0.31], ["Ge", 0.84, -2.99, -2.62], ["Ge", 3.33, -0.13, -2.5], ["Se", -2.66, 2.37, -2.2], ["Ge", -3.12, 2.83, 0.27]], "-3": [["Ge", 0.11, -2.21, 1.32], ["Ge", 2.19, 0.29, 1.42], ["S", -2.4, -0.55, -1.02], ["Se", 0.2, 2.51, -0.99], ["S", -1.35, 1.17, 2.31], ["Se", 0.74, -0.54, -3.12], ["Ge", -2.18, -2.88, -0.7], ["Se", 1.27, -3.4, -1.03], ["Se", 2.51, -2.1, 2.09], ["S", 3.72, -0.63, -1.05], ["Ge", 2.66, 2.84, -0.68], ["Ge", -3.12, 2.72, -0.75], ["Ge", -1.28, 3.51, 1.93], ["Ge", -2.6, -0.28, -3.35], ["Ge", -3.78, 0.73, 1.97], ["Ge", -0.17, 2.66, -3.46]]}}}, "notes": {"on all the methods": ["Charges from +1 to −3 were calculated, in a supercell of 64 atoms whose images lie 11.8 Å apart. There, at one mean-value k-point, away from Γ, VASP relaxed 97 defect structures with PBEsol, and then, with r²SCAN+rVV10, the best at each charge that the defect held. A relaxation stops, often at its first step in the second functional, once it is predicted to gain under 4 meV more in the first or 8 meV in the second (16 after its first step), and that gain is counted. One that runs out of steps may have up to 50 meV left. The size correction (after Kumagai and Oba) uses a static permittivity of 17 to 22 by axis. Of the structures in PBEsol, 28 began from random distortions on the reported site, at charges of −1, −2 and −3, and 19 of these came to no usable end. Where PBEsol left other forms near the best there, the lowest few were relaxed in r²SCAN+rVV10 too. Last, four in PBEsol began from the best structure of a nearby charge. That stage found no clearly lower state that is counted. Since the first supercell's size can decide between close structures, one more of them, at a charge of −1, was relaxed in r²SCAN+rVV10 in a larger one too. No clearly lower state came of that. Each of three sites of Ge had its own search through the charges. The numbers here are for the site Ge3, on which the defect costs least in PBEsol at a charge of −1. Of the four sites that Ge has, only three were calculated.", "The levels on the other sites are only for information, and are from r²SCAN+rVV10's energies in the first supercell, counted from HSE06's valence-band top. On Ge2 it costs 0.04 eV less in mid-gap, and has (0/−1) at 0.07 eV; (−1/−3) at 1.39 eV. On Ge1 it costs 0.03 eV more in mid-gap, and has (0/−1) shallow, about 0.042 eV from the valence-band top by a hydrogen-like model.", "Only the nearest neighbours are listed, so longer bonds may be left out.", "An element's sites are numbered in the order in which the structure lists them.", "Every value leaves out spin–orbit coupling, which in r²SCAN+rVV10 hardly changes the host's gap.", "The host was relaxed with its symmetry kept. On a coarser k-mesh that both codes took, VASP's gap with the supercell's PAW files differs from our DFT code's in HSE06 by −0.006 eV (−0.4%), and in DD-RSH-CAM by +0.026 eV (+1.8%).", "DD-RSH-CAM's share of exact exchange comes from the electronic permittivity in r²SCAN, and wasn't made self-consistent. Fitted to the screening in the random-phase approximation on r²SCAN's bands, its inverse range is 1.24 Å⁻¹.", "The search can still miss a lower structure. In 91 settled defects of a random sample, twelve further random starting structures at each charge that they held lowered the least energy at some Fermi level by over 0.1 eV in 11, in r²SCAN's first supercell. The median of those falls was 0.4 eV (17% of the gap), and the largest 1.9 eV. Counting unstable charges too, 27 of 424 states fell by over 0.1 eV. This record's values include no such further random structures.", "To scale any error here, 0.1 eV is 6.9% of this crystal's gap in HSE06. The tests and other runs of ours that the methods' notes cite mostly used earlier builds of the programs."], "on r²SCAN+rVV10": ["Aligned by the mean electrostatic potential, HSE06's valence-band top lies 0.16 eV below r²SCAN+rVV10's, and its conduction-band bottom 0.19 eV above r²SCAN+rVV10's, whose gap is 1.10 eV with the supercell's settings. Unless it is said below, a deep level stays put while those edges move, so its depth changes by that edge's shift.", "With r²SCAN+rVV10, VASP also relaxed the states that are stable or nearly so in a larger supercell, of 144 atoms whose images lie 15.6 Å apart, and corrected them likewise. That changed their energies by −0.07 eV at −1, −0.04 eV at −2 and +0.02 eV at −3. In that cell they and the perfect crystal were last relaxed with four k-points in place of one, which by itself changed their energies by up to 0.03 eV, except that a state with a trapped or a widely spread carrier kept one, and takes that change from a state without it. The results include those changes, while the structures and the relaxation that follows a capture are the first cell's. Any other charge takes the change of the nearest one that was repeated. Counting from the valence-band top, the first cell alone gave (0/−1) not settled; (−1/−3) at 1.34 eV.", "The level (0/−1) isn't settled: at a charge of 0, its hole might trap itself in so polar a crystal, and no distortion that would trap it was calculated. The level (−1/−3) takes more than one electron at once (negative U), and there the charge −2 lies 0.32 eV higher. It isn't known whether the defect can turn positive.", "At a charge of −1, it has 1 S at 2.48 Å and 2 Se at 2.61 Å, where Ge had 1 S at 2.43 Å and 2 Se at 2.56 Å, and lies 0.4 Å off the site. At a charge of −3, it has 2 Ge at 2.58 to 2.62 Å, 2 S at 2.66 to 2.92 Å and 1 Se at 2.71 Å, where Ge had 1 S at 2.43 Å and 2 Se at 2.56 Å (of which 1 Se is now 3.25 Å away), and lies 0.8 Å off the site.", "These energies put the crystal 31 meV per atom above its competing phases of other formulas, so it is taken as level with them, which narrows the chemical potentials' range or fixes them.", "The following capture's numbers are only for information, and aren't settled, since a carrier has a wide orbital, which so small a cell confines. At a charge of −3 the defect can capture a hole from the valence-band top, which frees 1.07 eV. The atoms then move, by 5.9 amu^½ Å in mass-weighted distance. Any error in HSE06's gap passes into these energies. This capture is at the level (−2/−3), 1.07 eV above the valence-band top and 0.38 eV below the conduction-band bottom. That isn't among the levels above, since the state at a charge of −2 misses being stable by 0.32 eV where it comes nearest. In that state, with one unpaired electron and 70% of the atoms' spin on two Ge, one Ag and two S, it has 2 S at 2.65 to 2.77 Å, 2 Se at 2.71 to 3.33 Å and 2 Ge at 2.72 to 2.82 Å, where Ge had 1 S at 2.43 Å and 2 Se at 2.56 Å, and lies 0.9 Å off the site.", "Where Ag has a partly filled d or f shell, its levels are less sure, since r²SCAN misplaces such a shell. That near the conduction-band bottom, and at so high a charge, (−1/−3) may not lie in the gap at all, given the error of the correction for the cell's size. No sure result came of the search for a distortion that traps a hole at a charge of −3, so a lower state at a charge of −2 may have been missed.", "These further numbers aren't settled. With a calculated band mass of 1.1 free-electron masses, a hydrogen-like model would bind the hole at a charge of 0 by roughly 0.042 eV.", "These numbers aren't settled, and are only for information. With the Fermi level at the valence-band top, the formation energy came out at 0.96 eV or less at a charge of 0. A bound isn't a run's energy, but that of the next charge with a weakly bound carrier added.", "With the Fermi level at the valence-band top, the formation energy is 2.28 eV at a charge of +1. By these runs that charge is never stable, and in a larger cell the defect may not keep it.", "With the Fermi level less than 0.46 eV below the conduction-band bottom its energy is below zero, so it would form until it had pushed the Fermi level back.", "The level (−1/−3) lies inside r²SCAN's own conduction band, and would leave the gap if it moved with that edge to HSE06's.", "The chemical potentials rest on energies at 0 K in r²SCAN+rVV10, by our DFT code, of the elements, the host and any competing phases, each relaxed within its symmetry and searched for lower magnetic states in small cells. Those phases were picked from lists of known and predicted crystals by earlier calculations and learned potentials' estimates, so one may have been missed. Unmeasured cells that seem to be only the host with a little of the guest weren't counted."], "on HSE06": ["Our DFT code then relaxed the perfect cell and four of the defect's structures in HSE06, on the same lattice but without dispersion forces. The perfect cell's atoms moved by up to 0.02 Å, which gained 0.02 eV, and the defect's structures were given the same moves beforehand. The valence-band top and the gap of 1.47 eV are HSE06's by our DFT code for the crystal's own cell, whose atoms were relaxed likewise, but on a k-mesh and with its symmetry kept. That widened the gap by 0.01 eV.", "At each structure's end our DFT code searched for a lower electronic state, with the net spin free. The atoms were held in that search, so it can miss a state that is lower only once they have moved. For the states that count it found none more than 0.03 eV lower.", "With r²SCAN+rVV10, VASP also relaxed the states that are stable or nearly so in a larger supercell, of 144 atoms whose images lie 15.6 Å apart, and corrected them likewise. That changed their energies by −0.07 eV at −1, −0.04 eV at −2 and +0.02 eV at −3. In that cell they and the perfect crystal were last relaxed with four k-points in place of one, which by itself changed their energies by up to 0.03 eV, except that a state with a trapped or a widely spread carrier kept one, and takes that change from a state without it. HSE06 wasn't run in that cell, and its energies at those charges are given the same changes. Any other charge takes the change of the nearest one that was repeated.", "As the Fermi level rises through the gap, the defect's charge goes from 0 to −1. (0/−1) isn't settled: at a charge of 0, its hole might trap itself in so polar a crystal, and no distortion that would trap it was calculated. It isn't known whether the defect can turn positive.", "Counting from the valence-band top, the study from r²SCAN+rVV10's energies, in HSE06's gap of 1.46 eV on r²SCAN's structure, has (0/−1) not settled; (−1/−3) at 1.39 eV.", "At a charge of −1, it has 1 S at 2.50 Å and 2 Se at 2.62 Å, where Ge had 1 S at 2.43 Å and 2 Se at 2.56 Å, and lies 0.4 Å off the site.", "At a charge of −3 it can rearrange, but the best such structure that was found misses being stable by 0.15 eV where it comes nearest: it has 2 Ge at 2.61 to 2.65 Å, 2 S at 2.66 to 2.95 Å and 1 Se at 2.70 Å, where Ge had 1 S at 2.43 Å and 2 Se at 2.56 Å (of which 1 Se is now 3.24 Å away), and lies 0.8 Å off the site.", "The defect's own relaxation in HSE06 gained 0.03 eV at +1, 0.03 eV at −1, 0.03 eV at −2 and 0.03 eV at −3.", "Where Ag has a partly filled d or f shell, its levels are less sure, since its starting structures and spins come from semilocal functionals, and a hybrid too can misplace such a shell. No sure result came of the search for a distortion that traps a hole at a charge of −3, so a lower state at a charge of −2 may have been missed."], "on DD-RSH-CAM": ["Our DFT code then relaxed the perfect cell and four of the defect's structures in DD-RSH-CAM, on the same lattice but without dispersion forces. The perfect cell's atoms moved by up to 0.02 Å, which gained 0.01 eV, and the defect's structures were given the same moves beforehand. The valence-band top and the gap of 1.41 eV are DD-RSH-CAM's by our DFT code for the crystal's own cell, whose atoms were relaxed likewise, but on a k-mesh and with its symmetry kept. That hardly changed the gap. DD-RSH-CAM's share of exact exchange falls from 100% at short range to 8% at long range, which is the inverse of the crystal's electronic permittivity, and is half way between at 0.4 Å.", "At each structure's end our DFT code searched for a lower electronic state, with the net spin free. The atoms were held in that search, so it can miss a state that is lower only once they have moved. For the states that count it found none more than 0.03 eV lower.", "With r²SCAN+rVV10, VASP also relaxed the states that are stable or nearly so in a larger supercell, of 144 atoms whose images lie 15.6 Å apart, and corrected them likewise. That changed their energies by −0.07 eV at −1, −0.04 eV at −2 and +0.02 eV at −3. In that cell they and the perfect crystal were last relaxed with four k-points in place of one, which by itself changed their energies by up to 0.03 eV, except that a state with a trapped or a widely spread carrier kept one, and takes that change from a state without it. DD-RSH-CAM wasn't run in that cell, and its energies at those charges are given the same changes. Any other charge takes the change of the nearest one that was repeated.", "As the Fermi level rises through the gap, the defect's charge goes from 0 to −1. (0/−1) isn't settled: at a charge of 0, its hole might trap itself in so polar a crystal, and no distortion that would trap it was calculated. It isn't known whether the defect can turn positive.", "Counting from the valence-band top, the study from r²SCAN+rVV10's energies, in HSE06's gap of 1.5 eV, has (0/−1) not settled; (−1/−3) at 1.39 eV. That puts (−1/−3) 0.07 eV below HSE06's conduction-band bottom.", "At a charge of −1, it has 1 S at 2.53 Å and 2 Se at 2.64 to 2.67 Å, where Ge had 1 S at 2.43 Å and 2 Se at 2.56 Å, and lies 0.3 Å off the site.", "At a charge of −3 it can rearrange, but the best such structure that was found misses being stable by 0.26 eV where it comes nearest: it has 2 Ge at 2.64 to 2.68 Å, 2 S at 2.68 to 2.96 Å and 1 Se at 2.72 Å, where Ge had 1 S at 2.43 Å and 2 Se at 2.56 Å (of which 1 Se is now 3.23 Å away), and lies 0.8 Å off the site.", "The defect's own relaxation in DD-RSH-CAM gained 0.05 eV at +1, 0.05 eV at −1, 0.04 eV at −2 and 0.04 eV at −3.", "Where Ag has a partly filled d or f shell, its levels are less sure, since its starting structures and spins come from semilocal functionals, and a hybrid too can misplace such a shell. No sure result came of the search for a distortion that traps a hole at a charge of −3, so a lower state at a charge of −2 may have been missed."]}, "run_times": ["HSE06 single point, with a search for lower states, in our DFT code (64 atoms): 949 s on 8 vCPUs (Intel Xeon).", "HSE06 relaxation, with a search for lower states, in our DFT code, 5 runs (64 atoms): 195 to 1,627 s each on 8 vCPUs (AMD EPYC, Intel Xeon).", "HSE06 band edges of the host in our DFT code, 2 runs (16 atoms): 47 to 88 s each on 16 vCPUs (Intel Xeon).", "HSE06 relaxation of the host's own cell in our DFT code (16 atoms): 236 s on 8 vCPUs (Intel Xeon).", "DD-RSH-CAM single point, with a search for lower states, in our DFT code (64 atoms): 412 s on 8 vCPUs (AMD EPYC).", "DD-RSH-CAM relaxation, with a search for lower states, in our DFT code, 5 runs (64 atoms): 579 to 3,750 s each on 8 vCPUs (AMD EPYC, Intel Xeon).", "DD-RSH-CAM band edges of the host in our DFT code, 2 runs (16 atoms): 44 to 118 s each on 16 vCPUs (Intel Xeon).", "DD-RSH-CAM relaxation of the host's own cell in our DFT code (16 atoms): 495 s on 8 vCPUs (Intel Xeon).", "HSE06 single point of a reference in our DFT code, 2 runs (1 to 2 atoms): 9 to 20 s each on 8 vCPUs (AMD EPYC).", "r²SCAN+rVV10 single point, with a search for lower states, in our DFT code, 3 runs (64 atoms): 58 to 227 s each on 8 vCPUs (AMD EPYC, Intel Xeon).", "r²SCAN+rVV10 single point of a reference in our DFT code, 2 runs (1 to 2 atoms): 3 to 4 s each on 8 vCPUs (AMD EPYC)."]}